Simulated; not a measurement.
{"formula": "SrPdAg4", "space_group": "P-6m2", "property": "optical response and colour of a metal", "method": {"name": "r²SCAN", "program": "dft", "known_error": "In our tests on 21 metals, its reflectance near 633 nm missed the measured one by 4 percentage points in the median, but by 19 to 28 in copper, TiN and AuAl₂, and in an earlier test by 38 in VN."}, "notes": ["The spectrum is that of independent particles, without local fields or spin–orbit coupling. The free electrons' damping isn't calculated, but taken as 0.1 eV. The transitions between bands are smeared by 0.1 eV, and their lifetimes, which would smooth peaks and dips, are left out.", "A reflectance is a flat surface's at normal incidence, and the colour is that of its mirror reflection in daylight. They and ε are means over polarisations. The film is free-standing and has that mean ε, and the sunlight is AM1.5G. The sphere is far smaller than the wavelength, and a value for a range is a mean over photon energy.", "r²SCAN puts the filled d bands of Ag too high, so any transitions from them begin too low, in a true metal by some tenths of an eV.", "The lowest plasmon is taken as the first energy at which ε₁ rises through zero with an ε₂ under 2, or under 5 if that zero is sharp. The strongest peak of energy loss can lie far higher."], "values": {"unscreened_plasma_energy_of_free_electrons_eV": 5.59, "least_unscreened_plasma_energy_over_polarisations_eV": 5.29, "polarisation_of_plasmon_and_onset": "along c", "lowest_plasmon_eV": 6.28, "interband_onset_eV": null, "reflectance_percent": {"450 nm": 44, "550 nm": 58, "633 nm": 75, "650 nm": 76}, "permittivity_at_633_nm": {"ε1": -10, "ε2": 6.0}, "interband_ε2": {"0.5 eV": 51, "0.75 eV": 28, "1 eV": 24, "1.25 eV": 19, "1.5 eV": 14, "2 eV": 5.3, "3 eV": 6.5, "5 eV": 3.7}, "plasmonic_quality_−ε1/ε2_at_633_nm": 1.7, "colour_CIELAB": {"L*": 82, "a*": 7, "b*": 16, "C*": 18}, "sunlight_absorbed_by_an_opaque_piece_percent": 30, "daylight_through_a_10_nm_film_percent": 53, "width_of_hyperbolic_range_eV": 0.0, "absorption_of_a_small_sphere_in_water_um2_per_um3": {"400 to 700 nm": 35, "700 to 1350 nm": 4.1}, "mean_interband_ε2_from_800_to_2500_nm": 24}, "structure": {"cell": {"a": 5.611, "c": 4.58}, "sites": [["Sr", "1a", 0, 0, 0], ["Pd", "1c", "1/3", "2/3", 0], ["Ag", "1e", "2/3", "1/3", 0], ["Ag", "3k", 0.4991, 0.5009, 0.5]], "relaxed_in": "r²SCAN", "starting_structure": "a guess, made by putting other elements into another crystal's structure, and relaxing or resizing it with learned potentials"}, "ground_state": {"method": "r²SCAN", "program": "dft", "energy_above_hull_meV_per_atom": 0, "magnetic_order": "none"}, "notes_on_the_results": {"notes": ["The free electrons' plasma energy is 5.59 eV (5.3 across c and 6.2 along c). The plasmon is given for light polarised along c, where the crystal conducts best. With the transitions between bands, the lowest plasmon lies at 6.28 eV, where that polarisation's ε₁ rises through zero and ε₂, with the free electrons' part, is 1.7. By axis, the lowest plasmons are: 7.78 eV (a zero at 7.31 eV is too damped) across c and 6.28 eV along c.", "Up to 8 eV, the mean ε₂ of the transitions between bands has a local peak of 6.5 at 3.0 eV. For light polarised along c, the ε₂ of the transitions between bands is already over 1 at 0.3 eV, the lowest energy that is looked at, so no onset is given. A clear window, in which it stays under 1 just above the plasmon, is looked for only where the plasmon lies under 5 eV.", "At 633 nm, by axis, ε is −9.1 + 6.6i across c and −12 + 4.6i along c. Depending on the polarisation, it reflects 71% across c and 82% along c, a contrast of 11 points.", "The absorption of a small sphere of it in water has no strong, clear peak between 0.5 and 5 eV, but rises to 87 μm² per μm³ by 5 eV. The sphere's plasmon needs ε₁ near −3.5 and a small ε₂.", "From 6.29 eV to 7.30 eV, ε₁ is negative for one polarisation and positive for another, and that is the widest of several such stretches. But to count as hyperbolic it has to be larger in size than ε₂ in both, and no such range is 0.05 eV wide. Within that stretch it comes nearest at 6.51 eV, where ε is −0.45 + 2.7i across c and 0.27 + 1.6i along c."]}, "run_times": {"this_property": ["r²SCAN single point with independent-particle optics (6 atoms, 640 k-points, 47 empty bands): 16 min on 4 vCPUs (AMD EPYC)."]}}